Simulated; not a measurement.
{"step": "CH3CH* → CH3C* + H*", "face": "C49-TiSi₂(021)", "about": "Part of a network of reactions for the thermal atomic layer deposition of TiSi2 on itself. The slab was cut from the crystal at rev-vdW-DF2's lattice (a = 3.537, b = 13.585, c = 3.572 Å), and is 8.6 Å thick, with its lowest 56% of atoms held and Si outermost. In rev-vdW-DF2 it had the lowest surface energy, by only 0.1%, of 34 endings of 9 low-index faces that aren't polar, each in its smallest cell, at chemical potentials midway between those of the film's equilibria with its two neighbouring solids. In rev-vdW-DF2's tests of this slab with Cl, CO and an adatom, a finer k-mesh than the energies' moved an energy of adsorption by up to 0.010 eV (0.7%), a wider cell (where the site was the same) by 0.01 eV (0.8%), and more held layers by 0.04 eV (3.3%), where the percentages are of those energies' mean size. By rev-vdW-DF2's static energies this ending would take up more Si even at the film's Si-poor limit, so a lone fragment here binds to a face that would probably be partly covered. The solid TiSi2 of a cycle's reactions is the usual form, against which this one's static energy is -0.015 eV an atom in rev-vdW-DF2. The film is taken to be this form of the crystal, though it may grow in another, or be amorphous.", "method": "Plane-wave PAW DFT in our DFT code. rev-vdW-DF2 made the structures and vibrations, from starts that learned potentials proposed, and r²SCAN+rVV10, optB88-vdW and RPBE are single points on those structures. optB88-vdW is close kin to rev-vdW-DF2, so their agreement shows little, and RPBE has no dispersion, so it binds large fragments too weakly. A star marks what is adsorbed. Each fragment is alone in its cell on a clean face, where a film that grows is crowded and rough. Energies are electronic, with no zero-point energy unless they say so. The slab is Ti30Si60, with its lowest 50 atoms held, in a cell of 1.36 nm² by 25 Å, with a dipole correction. Its k-mesh is 2×2 shifted for structures and 3×3 for energies, which are extrapolated from a Gaussian smearing of 0.2 eV. Each energy had a search for lower electronic states. rev-vdW-DF2's also tested for a magnet, and the other methods have spin only where it found one. Wavenumbers are with the slab held still, so by the reduced mass the stretch of a bond to one of its atoms is too low, by up to about half where that atom is much the lighter. Reactants and products are each at their lowest found, and apart, from runs that aren't among those timed here. Atoms count as bonded within 1.22 times the sum of their covalent radii plus 0.1 Å, and hollows of different stacking aren't told apart.", "search": "The learned potential PET-MAD began 18 scans and 40 guesses with the bonds half made, and refined the lowest, which it also tried at 24 other places. Another learned potential climbed from 32 copies of the lowest tops. DFT tried 3 of the lowest paths, and a lower one may exist. Moves between sites and conformers are taken to be faster than the step. One calculator jumped between all these structures, which is the likely cause of any warning on its trajectory's energy.", "known_errors": ["Against 15 barriers of small molecules on Ru, Rh, Ir and NiAl, derived from measurements (three are those of functionals that match molecular beams, one of them RPBE), the mean absolute error was 0.41 eV (46% of the mean size) in rev-vdW-DF2, 0.50 (55%) in r²SCAN+rVV10, 0.35 (39%) in optB88-vdW and 0.16 (18%) in RPBE. On average rev-vdW-DF2 put the 7 from the gas 0.56 eV (77%) too low, the 5 splittings on the surface 0.29 eV (31%) too low and the 3 recombinations 0.28 eV (22%) too high. In rev-vdW-DF2, 29 differences between them of over 0.2 eV (0.87 on average) were 58% off, and 86% had the right sign. So rev-vdW-DF2 missed our pass mark (0.2 eV and 25%, with differences under 50% off and 85% right in sign). RPBE met it. Trends between faces are barely tested. No measured case had a halogen, a precursor or a large ligand, or was on Mo or a silicide.", "A random 162 steps were searched again on PET-MAD alone, about three times as hard and from another seed. In rev-vdW-DF2 its top was over 0.1 eV lower (about 14% of a typical barrier) in 24, and that much higher in 11. Only 10 of the lower ones were converged saddles that lead to the products, and those were at most 0.5 eV lower.", "As a test of the program alone, VASP made r²SCAN+rVV10 single points on the same structures for 1099 steps of smaller fragments without spin. Its barriers differed from our DFT code's by a mean 0.004 eV (0.6% of their mean size), and by at most 0.03."], "outcome": "The top is a saddle that was converged on DFT's forces, with a negative curvature along its mode. DFT relaxations from its two sides gave the structures before and after it. Those could stop at 0.05 eV/Å, so either may be a shelf and no true minimum.", "top_above_the_reactants_eV": {"rev-vdW-DF2": 0.66, "r²SCAN+rVV10": 0.74, "optB88-vdW": 0.73, "RPBE": 0.79, "range": "0.13 eV, 18% of their mean size (0.08 eV without RPBE)"}, "reaction_energy_eV": {"rev-vdW-DF2": -0.28, "r²SCAN+rVV10": -0.39, "optB88-vdW": -0.23, "RPBE": -0.19, "range": "0.20 eV, 73% of their mean size (0.16 eV without RPBE)", "signs": "agree"}, "rates": {"about": "By transition-state theory, at kT/h over the highest in free energy of the top and the two sides, with no tunnelling, diffusion or count of equivalent paths. Where two fragments meet, a constant is per site, and is to be multiplied by both coverages. The adsorbate's atoms vibrate harmonically on a rigid slab, with imaginary modes and those under 50 cm⁻¹ raised to that, which understates the entropy of what is loosely bound.", "°C": [200, 300, 400], "forward": {"rev-vdW-DF2_zero_point_change_to_the_top_eV": -0.14, "rev-vdW-DF2_prefactor_over_the_top_at_300_°C_per_s": "5.5e+12", "log10_rate_constant_per_s": {"rev-vdW-DF2": [7.2, 8.2, 8.9], "r²SCAN+rVV10": [6.3, 7.5, 8.3], "optB88-vdW": [6.5, 7.6, 8.4], "RPBE": [5.8, 7.0, 7.9], "range": [1.4, 1.2, 1.0], "range_without_RPBE": [0.9, 0.7, 0.6]}}, "backward": {"rev-vdW-DF2_zero_point_change_to_the_top_eV": -0.03, "rev-vdW-DF2_prefactor_over_the_top_at_300_°C_per_s": "2.0e+12", "log10_rate_constant_per_s": {"rev-vdW-DF2": [2.7, 4.4, 5.6], "r²SCAN+rVV10": [0.6, 2.7, 4.1], "optB88-vdW": [2.4, 4.2, 5.4], "RPBE": [2.2, 3.9, 5.2], "range": [2.1, 1.7, 1.5], "range_without_RPBE": [2.1, 1.7, 1.5]}}}, "in_rev-vdW-DF2": {"apart": {"CH3CH*": "C to 1 Si and 1 Ti", "CH3C*": "C to 2 Si and 2 Ti", "H*": "H to 1 Si"}, "along_the_path": {"before": {"eV_against_the_top_on_the_structures_mesh": -0.47, "parting_C1–H2_Å": 1.14, "bonded": "C to 1 Si and 2 Ti; H to 1 Ti"}, "top": {"eV_against_the_top_on_the_structures_mesh": 0.0, "parting_C1–H2_Å": 1.63, "bonded": "C to 1 Si and 2 Ti; H to 1 Si and 1 Ti"}, "after": {"eV_against_the_top_on_the_structures_mesh": -0.26, "parting_C1–H2_Å": 2.52, "bonded": "C to 1 Si and 2 Ti; H to 1 Si and 1 Ti"}}, "at_the_top": {"bonds_to_the_slab_Å": {"C1–Si(s)": [1.85], "C1–Ti(s)": [2.26, 2.26], "H2–Si(s)": [1.8], "H2–Ti(s)": [1.84]}, "own_bonds_Å": {"C1–C3": 1.52, "C3–H4": 1.1, "C3–H5": 1.1, "C3–H6": 1.1}, "bader_charge_e": -1.49, "bader_charges_e": {"C1": -1.29, "H2": -0.26, "C3": 0.04, "H4": 0.0, "H5": 0.0, "H6": 0.01}, "work_function_eV": {"clean": 4.95, "with_it": 4.75}, "d_band_centre_of_the_bonded_atoms_when_clean_eV": 1.01, "largest_move_of_a_slab_atom_Å": 0.21, "wavenumbers_cm-1": "891i 136 187 212 297 314 536 817 985 1005 1046 1347 1411 1425 1485 2892 2945 2971", "structure_Å": "C1 0.00 0.00 0.55; H2 -1.61 -0.18 0.39; C3 -0.09 -0.46 2.00; H4 -0.44 0.34 2.66; H5 -0.79 -1.31 2.10; H6 0.89 -0.81 2.37; Ti(s) -1.31 0.99 -1.00; Ti(s) 1.20 -1.18 -0.96; Si(s) 1.13 1.38 0.07; Si(s) -3.06 -0.92 -0.39"}}, "run_times": ["a search for a fragment's poses with the learned potential PET-MAD (96 atoms): 317 s on 16 vCPUs (Intel Xeon).", "a search for a step's saddles with the learned potential PET-MAD (96 atoms): 825 s on 16 vCPUs (AMD EPYC).", "rev-vdW-DF2 search for a saddle and its ends in our DFT code, with the learned potential PET-MAD choosing the steps, 2 runs (96 atoms): 523 to 740 s each on 16 vCPUs (AMD EPYC, Intel Xeon).", "rev-vdW-DF2 relaxation of a slab in our DFT code (90 atoms): 52 s on 16 vCPUs (Intel Xeon).", "rev-vdW-DF2 single point on a slab in our DFT code, with a search for lower electronic states, 3 runs (90 to 96 atoms): 31 to 283 s each on 16 vCPUs (AMD EPYC, Intel Xeon).", "r²SCAN+rVV10 single point on a slab in our DFT code, with a search for lower electronic states, 2 runs (90 to 96 atoms): 119 to 177 s each on 16 vCPUs (AMD EPYC).", "optB88-vdW single point on a slab in our DFT code, with a search for lower electronic states, 2 runs (90 to 96 atoms): 33 to 69 s each on 16 vCPUs (AMD EPYC).", "RPBE single point on a slab in our DFT code, with a search for lower electronic states, 2 runs (90 to 96 atoms): 44 to 50 s each on 16 vCPUs (AMD EPYC).", "searches for saddles and their ends with a learned potential, and not DFT (96 atoms): 26 s on one shared H100.", "rev-vdW-DF2 force constants of an adsorbate by finite differences in our DFT code (96 atoms): 1,071 s on 16 vCPUs (Intel Xeon)."]}